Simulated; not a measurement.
{"material": "amorphous Zr₆₉Y₃₁ oxide", "nominal_atomic_percent": {"O": 64.85, "Y": 10.9, "Zr": 24.25}, "how_its_cells_were_made": "The learned potential PET-MAD-S 1.6 cooled 6 melts of about 99 atoms (starting temperature 4000 to 4400 K) at 88 to 790 K/ps, with its pressure corrected to DFT's, to 45% of their starting temperature, and then to 300 K in a few ps. VASP, in r²SCAN+rVV10 without spin, then relaxed each glass's atoms and volume at 0 K. Springs kept the hot anions from pairing. So fast a quench leaves more disorder than a real glass has, and the composition may really crystallise or unmix.", "remarks": ["Some of these results are doubtful; see the notes after them."], "cell": "Number 4 of 5. One cell's values scatter about the glass's.", "atoms_in_the_cell": {"O": 66, "Y": 12, "Zr": 24}, "structure": {"method": "A learned potential's quench, last relaxed in r²SCAN+rVV10 by our DFT code.", "cubic_cell_side_angstrom": 11.035, "positions_angstrom": {"O": [[0.82, 10.7, 2.72], [5.23, 8.0, 7.83], [6.05, 0.5, 3.9], [4.21, 2.04, 10.15], [2.31, 9.07, 8.54], [4.58, 8.3, 5.04], [0.69, 2.92, 6.5], [2.71, 8.03, 0.39], [8.2, 8.91, 9.99], [0.03, 4.41, 2.29], [10.23, 2.4, 3.9], [1.86, 5.53, 5.54], [8.49, 10.16, 3.27], [8.06, 0.72, 9.71], [7.8, 4.16, 3.84], [5.69, 4.21, 2.31], [0.49, 0.25, 10.0], [0.86, 3.11, 9.49], [2.31, 0.8, 8.2], [8.09, 1.89, 2.4], [10.46, 10.94, 4.89], [7.77, 8.32, 7.31], [5.91, 10.67, 10.6], [3.35, 6.45, 8.87], [10.28, 5.47, 9.71], [5.71, 10.82, 7.96], [6.55, 9.6, 5.54], [4.45, 6.96, 2.76], [1.07, 5.81, 7.86], [5.08, 5.73, 0.38], [2.9, 4.41, 0.3], [7.46, 6.97, 4.48], [9.71, 5.98, 7.03], [1.64, 10.57, 6.13], [6.37, 8.72, 2.01], [4.13, 0.38, 5.91], [2.21, 2.0, 4.3], [6.92, 5.45, 6.61], [2.5, 5.27, 3.06], [5.84, 2.68, 5.16], [10.33, 0.74, 7.82], [2.04, 8.08, 5.73], [3.54, 3.3, 6.73], [9.19, 3.14, 8.93], [10.04, 8.42, 1.41], [10.6, 8.64, 7.09], [3.89, 10.12, 2.81], [7.35, 6.22, 9.38], [2.69, 10.94, 0.37], [11.01, 8.74, 9.68], [1.72, 7.85, 3.17], [8.46, 5.38, 1.48], [8.2, 0.66, 5.96], [9.8, 3.05, 0.45], [1.56, 2.27, 0.96], [9.19, 3.53, 6.35], [4.69, 1.98, 1.91], [10.4, 5.64, 4.53], [4.42, 5.88, 6.01], [6.57, 3.13, 10.64], [9.8, 0.16, 0.9], [4.87, 4.56, 8.52], [10.52, 8.23, 4.53], [6.34, 2.23, 7.65], [1.05, 6.12, 0.67], [5.45, 8.19, 10.33]], "Y": [[6.55, 6.21, 2.44], [3.63, 9.47, 6.91], [1.08, 3.88, 4.21], [2.77, 0.99, 2.42], [0.62, 9.78, 0.61], [1.51, 7.21, 9.68], [8.31, 4.56, 10.4], [8.21, 9.56, 1.01], [9.27, 7.48, 8.78], [4.36, 9.48, 0.66], [8.8, 9.49, 5.49], [10.86, 6.8, 2.5]], "Zr": [[6.28, 2.43, 3.21], [9.19, 3.64, 2.4], [2.53, 1.57, 6.29], [6.21, 7.44, 6.14], [0.27, 6.89, 6.05], [4.79, 3.54, 0.54], [3.11, 6.23, 1.35], [3.0, 5.2, 7.35], [9.79, 0.53, 2.93], [8.55, 5.21, 5.39], [6.52, 9.26, 9.01], [9.81, 1.45, 9.98], [0.76, 4.07, 0.34], [9.96, 1.65, 6.06], [5.61, 9.59, 3.66], [6.13, 1.37, 9.54], [6.18, 0.73, 6.08], [2.25, 1.46, 10.11], [10.61, 4.19, 8.01], [5.33, 6.37, 9.49], [5.63, 3.89, 6.8], [1.01, 9.54, 4.44], [0.65, 10.14, 8.17], [3.15, 6.81, 4.39]]}}, "density": {"method": "The volume that VASP's r²SCAN+rVV10 gave after the learned potential's quench.", "known_error": "It was 4% from the measured density (root mean square) in 45 oxide glasses and dense films.", "g_per_cm3": 5.33}, "thermal_conductivity": {"method": "Calculated by the harmonic theory of Allen and Feldman, in r²SCAN+rVV10 without spin, by our plane-wave PAW DFT code. That relaxed the cell's atoms again at its volume, to 0.003 eV/Å, and found its force constants by perturbation theory, at 500 eV and Γ. They were interpolated to 4×4×4 wavevectors, with the long-ranged forces of the Born charges. A mode's diffusivity sums its couplings to the others by the heat flux, and we gave that sum's delta function a Gaussian's standard deviation of 1.1 meV, which is four spacings of the lower half of the modes. The modes have Bose–Einstein statistics, and the structure is frozen at every temperature. Anharmonicity, the long free paths of sound waves, any electrons' heat and a film's interfaces are left out.", "known_error": "It usually reads low, and it failed its check on films. For about 55 bulk oxide glasses at room temperature, it gave a median 0.8 of the measured value, and 0.65 to 1.1 for eight in ten. About a quarter of those were measured as diffusivities, which we multiplied by our own heat capacities. For 19 oxide and nitride films the median was 0.8 too, but that range was 0.5 to 1.6, and it predicted the changes between one laboratory's films no better than assuming none. In–Zn and In–Ga–Zn oxides read 0.45 to 0.75, and no oxide of Hf or Zr could be checked. Other temperatures are nearly unchecked, and the cold values can be much lower still, as Si₃N₄'s was at 100 K.", "at_300_k_w_per_m_k": 1.01, "along_x_y_and_z_at_300_k_w_per_m_k": [0.983, 1.03, 1.02], "by_temperature_w_per_m_k": {"100 K": 0.507, "150 K": 0.712, "200 K": 0.852, "250 K": 0.947, "300 K": 1.01, "400 K": 1.09, "500 K": 1.13, "600 K": 1.16}}, "dielectric_response": {"method": "Perturbation theory in r²SCAN+rVV10 by our DFT code, on a shifted 2×2×2 mesh, with the ions' part from the harmonic modes at Γ. One soft mode can dominate that part in a cell.", "known_error": "These weren't themselves checked against measurements. In 356 oxide cells both constants were a median 2% above those of a method in VASP, whose static constant erred by about 25% against measured oxides. That one was 1.6 to 1.8 times too high for five of nine films with much La or Zr, and only 0.4 to 0.6 of the four highest measured constants, those of Nb₂O₅, SrTa₂O₆, LaLuO₃ and a bismuth borate.", "electronic_dielectric_constant": 4.38, "static_dielectric_constant": 24.4, "mean_born_charges_e": {"O": -2.54, "Y": 3.92, "Zr": 5.02}}, "notes_on_the_results": {"remarks": ["1 of the 6 melts showed Bragg peaks at first, and ended amorphous only when cooled again, faster.", "1 of the 6 melts ended with crystallites or stacked layers, and is left out."]}, "run_times": ["r²SCAN+rVV10 relaxation, perturbation theory with a field and Allen–Feldman sums in our DFT code (102 atoms): 564 s on 16 vCPUs (AMD EPYC)."]}